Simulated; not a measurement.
{"formula": "Hf3SnO8", "space_group": "P2", "property": "point defect", "of": {"defect": "Sn on Hf's site", "site": ["Hf", "1c", 0.5, 0.4998, 0]}, "method": {"name": "HSE06 supercell at one k-point, with the atoms held where r²SCAN left them after a search in PBEsol, and corrected for its size", "program": "VASP 6.6.1, with our DFT code for the band gap and the permittivities, and pydefect 0.10.1 for the correction", "known_error": "This sort of defect wasn't checked systematically, but donors' levels deeper than 0.1 eV were 0.3 eV from measured ones on average, and anion vacancies' 0.5 eV."}, "notes": ["VASP then ran HSE06 on four of the defect's structures and on the perfect cell, with the atoms held. Those are the states that were stable in r²SCAN or might become so, and the hybrid hasn't tested any other charge. The valence-band top is the perfect cell's highest level, moved by r²SCAN's step from its k-point to the true top, and the gap of 5.5 eV is HSE06's by our DFT code. These values leave out spin–orbit coupling, which hardly changes the ground state's gap.", "An electron that might trap itself beside it wasn't sought.", "The remaining notes are on the crystal's structure and ground state.", "The gap in r²SCAN is typically 20 to 30% too narrow, by our tests."], "caution": "Some of these results are doubtful; see the notes after them.", "values": {"stable_charges": null, "transition_levels": null}, "structure": {"cell": {"a": 4.882, "b": 5.728, "c": 5.217, "beta": 90.51}, "sites": [["Hf", "1a", 0, 0, 0], ["Hf", "1b", 0, 0.6424, 0.5], ["Hf", "1c", 0.5, 0.4998, 0], ["Sn", "1d", 0.5, 0.1474, 0.5], ["O", "2e", 0.2208, 0.7115, 0.83], ["O", "2e", 0.231, 0.9239, 0.329], ["O", "2e", 0.2729, 0.4225, 0.3251], ["O", "2e", 0.2752, 0.2105, 0.8249]], "relaxed_in": "r²SCAN", "starting_structure": "a calculated one from the Materials Project"}, "ground_state": {"method": "r²SCAN", "program": "our DFT code", "energy_above_hull_meV_per_atom": 34, "magnetic_order": "none"}, "notes_on_the_results": {"notes": ["Charges from +2 to −2 were calculated, in a supercell of 96 atoms whose images lie 11.3 Å apart. There, at one mean-value k-point, away from Γ, VASP relaxed 20 defect structures with PBEsol, and then, with r²SCAN, the best at each charge that the defect held. A relaxation stops, often at its first step in the second functional, once it is predicted to gain under 4 meV more in the first or 8 meV in the second, and that gain is counted. One that runs out of steps may have up to 50 meV left. The size correction (after Kumagai and Oba) uses a static permittivity of 17 to 21 by axis. Of three sites it is on the one that is lowest at a charge of 0, by 0.08 and 0.09 eV in PBEsol. Its other charges were started only there, and on another site its levels may differ.", "Its levels in HSE06 aren't settled, since the study in r²SCAN, with self-interaction taken out, traps a hole on it, and the hybrid binds it less than that study does, and by under 0.6 eV if at all, on a structure from that study.", "Counting from the valence-band top, the study from r²SCAN's energies, in the same gap, has (+1/0) at 0.76 eV; (0/−2) at 4.80 eV. That study's energy at a charge of +1 isn't plain r²SCAN's, whose self-interaction tends to spread a carrier. The trapped hole's energy is taken from its orbital, as calculated in the same structure without that carrier. Not all of that study's levels are settled.", "These further numbers aren't settled. By HSE06's own states, at +1, 0, −1 and −2, (+1/0) lies 0.38 eV above the valence-band top, and (0/−2) lies 0.73 eV below the conduction-band bottom."]}, "run_times": {"this_property": ["Our DFT code, r²SCAN single point (12 atoms, 72 k-points): 16 s on 4 vCPUs (Intel Xeon Platinum 8488C).", "Our DFT code, HSE06 single point with band energies (12 atoms, 36 k-points, bands at 2 k-points): 48 s on 16 vCPUs (AMD EPYC).", "Our DFT code, r²SCAN single point with band energies (12 atoms, 128 k-points, bands at 4 k-points): 18 s on 4 vCPUs (Intel Xeon 6975P-C).", "Our DFT code, r²SCAN DFPT Γ-point phonons, permittivity and Born charges with their ground state (12 atoms, 72 k-points, further k-points of its own for the field's response): 28 s on 16 vCPUs (AMD EPYC).", "pydefect, finite-size charge corrections, 26 runs: 2 to 3 s each on 4 vCPUs, summing to 54 s.", "Its runs, timed or not, include those on the perfect crystal, and the semilocal search for the defect's structures."]}}